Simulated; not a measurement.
{"formula": "SrNiZn2Ga", "space_group": "P4/mmm", "property": "magnetic ground state among collinear orders", "method": {"name": "r²SCAN", "program": "dft", "known_error": "On metals of V to Ni other than oxides and halides in our tests, it told rightly whether a magnet has a net moment or is an antiferromagnet in 82 of 96, made strong magnets' net moments 14% too large on average, and gave moments to 13 of 22 that have no magnetic order. Its competing phases and elements may have used any of our builds. Put on one zero, their energies agreed within 0.13 meV per atom in nine of ten, but about one magnetic run in fifty ended in another state."}, "notes": ["The moments are spins alone, and a site's is that within a sphere whose radius is about 0.4 of its atom's shortest bond.", "The polarisation is averaged over about 0.1 eV."], "caution": "Some of these results are doubtful; see the notes after them.", "structure": {"cell": {"a": 4.667, "c": 4.56}, "sites": [["Sr", "1a", 0, 0, 0], ["Ni", "1d", 0.5, 0.5, 0.5], ["Zn", "2e", 0, 0.5, 0.5], ["Ga", "1c", 0.5, 0.5, 0]], "relaxed_in": "r²SCAN", "starting_structure": "a calculated one from the Alexandria database"}, "values": {"magnetic_order": "ferromagnetic", "kind_of_order_is_decided_in_this_method": false, "net_moment_μB_per_formula_unit": 0.21, "magnetisation_T": 0.025, "site_moments_μB": {"Ni": 0.07}, "spin_polarisation_at_fermi_level_percent": 14, "list_of_orders": [{"order": "parallel spins", "energy_meV_per_magnetic_atom": 0}, {"order": "no moments", "energy_meV_per_magnetic_atom": 7.0}]}, "ground_state": {"method": "r²SCAN", "program": "dft", "energy_above_hull_meV_per_atom": 92}, "notes_on_the_results": {"notes": ["By their coarse meshes of k-points, the list's energies can be several meV off.", "The magnetic order is undecided, since the lowest states are too close to rank with confidence. The values are for one of them. DFT often gives a metal weak moments that the real one lacks, so this one's may not be real.", "This is the lowest state found from six collinear starts. The list's distances and energies, per Ni, are from rougher runs with fewer k-points, on the structure relaxed from parallel spins. With the full k-points, and relaxed only where that promised a gain, the best other state lies 0.8 meV per Ni higher."]}}